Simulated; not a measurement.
{"material": "amorphous Si₃₇B₃₅Al₂₈ oxide", "nominal_atomic_percent": {"Al": 10.43, "B": 13.04, "O": 62.76, "Si": 13.78}, "how_its_cells_were_made": "The learned potential PET-MAD-S 1.6 cooled 6 melts of about 102 atoms (starting temperature 4200 to 4400 K) at 120 K/ps, with its pressure corrected to DFT's, to 45% of their starting temperature, and then to 300 K in a few ps. VASP, in r²SCAN+rVV10 without spin, then relaxed each glass's atoms and volume at 0 K. Springs kept the hot anions from pairing. So fast a quench leaves more disorder than a real glass has, and the composition may really crystallise or unmix.", "cell": "Number 3 of 6. One cell's values scatter about the glass's.", "atoms_in_the_cell": {"Al": 11, "B": 13, "O": 64, "Si": 14}, "structure": {"method": "A learned potential's quench, last relaxed in r²SCAN+rVV10 by our DFT code.", "cubic_cell_side_angstrom": 11.223, "positions_angstrom": {"Al": [[8.45, 8.3, 10.49], [3.54, 6.08, 7.77], [9.45, 6.53, 5.64], [10.01, 3.92, 6.12], [2.73, 1.72, 10.32], [1.14, 1.74, 6.41], [1.35, 3.75, 8.1], [7.35, 4.31, 4.4], [4.28, 5.53, 4.73], [0.49, 8.27, 3.94], [0.19, 6.08, 8.07]], "B": [[10.62, 10.71, 2.99], [7.2, 3.72, 1.52], [7.19, 6.03, 0.65], [7.92, 0.93, 7.79], [0.28, 10.65, 8.3], [1.45, 10.46, 10.64], [2.99, 7.83, 5.52], [9.19, 7.53, 3.37], [6.4, 2.36, 6.29], [3.41, 3.4, 0.81], [6.8, 1.7, 0.07], [8.89, 1.9, 9.73], [6.33, 10.25, 7.35]], "O": [[9.27, 8.21, 2.24], [4.85, 9.45, 10.42], [9.32, 8.05, 6.38], [2.75, 6.93, 0.9], [2.5, 2.78, 7.05], [11.0, 4.66, 9.09], [7.52, 1.9, 6.94], [5.87, 10.59, 6.1], [6.05, 5.72, 4.33], [3.44, 1.08, 8.88], [10.14, 8.35, 11.08], [3.77, 8.91, 5.72], [1.98, 0.37, 11.09], [4.36, 4.56, 7.68], [0.11, 4.23, 0.47], [6.54, 3.05, 5.17], [8.64, 8.53, 8.81], [5.54, 8.27, 3.56], [3.57, 6.62, 6.01], [1.76, 9.23, 11.21], [10.09, 0.7, 3.27], [3.89, 4.59, 1.29], [5.15, 2.2, 6.85], [10.68, 5.55, 6.54], [3.18, 9.06, 2.34], [4.46, 10.64, 3.92], [7.47, 9.6, 11.1], [11.14, 7.71, 8.29], [6.78, 2.43, 1.22], [2.19, 2.89, 1.3], [4.05, 7.34, 8.81], [1.53, 5.15, 2.44], [8.59, 4.98, 5.5], [3.86, 3.94, 5.17], [7.35, 10.93, 7.93], [9.76, 2.76, 4.89], [1.77, 7.83, 4.97], [0.05, 3.0, 7.07], [0.71, 8.15, 2.06], [5.55, 9.99, 1.61], [10.31, 7.11, 4.1], [7.14, 4.66, 0.52], [8.01, 7.19, 3.96], [6.58, 6.62, 1.78], [3.37, 0.17, 6.31], [10.62, 10.35, 1.64], [11.21, 3.01, 2.79], [1.86, 5.46, 7.98], [7.66, 2.03, 10.27], [3.95, 2.73, 11.02], [7.77, 6.77, 10.94], [7.66, 4.05, 2.74], [6.01, 0.59, 11.11], [5.72, 9.23, 8.0], [10.0, 2.45, 10.33], [1.37, 2.89, 9.7], [1.24, 0.3, 7.59], [3.14, 9.73, 8.4], [0.54, 10.4, 9.59], [11.08, 9.87, 3.95], [9.05, 1.25, 8.55], [0.88, 1.5, 4.77], [10.52, 10.11, 7.57], [3.68, 6.28, 3.31]], "Si": [[10.79, 1.98, 3.95], [4.38, 10.39, 5.5], [9.86, 8.59, 7.81], [11.14, 3.55, 10.27], [0.93, 3.79, 1.8], [4.69, 9.47, 2.82], [4.46, 8.88, 8.95], [4.03, 3.36, 6.66], [2.92, 0.0, 7.87], [2.99, 5.74, 1.99], [6.03, 10.21, 0.08], [10.49, 8.78, 1.31], [2.2, 8.39, 1.26], [6.48, 6.98, 3.31]]}}, "density": {"method": "The volume that VASP's r²SCAN+rVV10 gave after the learned potential's quench.", "known_error": "It was 4% from the measured density (root mean square) in 45 oxide glasses and dense films.", "g_per_cm3": 2.18}, "thermal_conductivity": {"method": "Calculated by the harmonic theory of Allen and Feldman, in r²SCAN+rVV10 without spin, by our plane-wave PAW DFT code. That relaxed the cell's atoms again at its volume, to 0.003 eV/Å, and found its force constants by perturbation theory, at 500 eV and Γ. They were interpolated to 4×4×4 wavevectors, with the long-ranged forces of the Born charges. A mode's diffusivity sums its couplings to the others by the heat flux, and we gave that sum's delta function a Gaussian's standard deviation of 1.6 meV, which is four spacings of the lower half of the modes. The modes have Bose–Einstein statistics, and the structure is frozen at every temperature. Anharmonicity, the long free paths of sound waves, any electrons' heat and a film's interfaces are left out.", "known_error": "It usually reads low, and it failed its check on films. For about 55 bulk oxide glasses at room temperature, it gave a median 0.8 of the measured value, and 0.65 to 1.1 for eight in ten. About a quarter of those were measured as diffusivities, which we multiplied by our own heat capacities. For 19 oxide and nitride films the median was 0.8 too, but that range was 0.5 to 1.6, and it predicted the changes between one laboratory's films no better than assuming none. In–Zn and In–Ga–Zn oxides read 0.45 to 0.75, and no oxide of Hf or Zr could be checked. Other temperatures are nearly unchecked, and the cold values can be much lower still, as Si₃N₄'s was at 100 K.", "cautions": ["Some of these results are doubtful; see the notes after them."], "at_300_k_w_per_m_k": 0.758, "along_x_y_and_z_at_300_k_w_per_m_k": [0.667, 0.835, 0.772], "by_temperature_w_per_m_k": {"100 K": 0.37, "150 K": 0.512, "200 K": 0.618, "250 K": 0.697, "300 K": 0.758, "400 K": 0.844, "500 K": 0.899, "600 K": 0.936}, "notes_on_the_results": {"cautions": ["In this cell, some interpolated modes away from Γ are imaginary, and are left out."]}}, "dielectric_response": {"method": "Perturbation theory in r²SCAN+rVV10 by our DFT code, on a shifted 2×2×2 mesh, with the ions' part from the harmonic modes at Γ. One soft mode can dominate that part in a cell.", "known_error": "These weren't themselves checked against measurements. In 356 oxide cells both constants were a median 2% above those of a method in VASP, whose static constant erred by about 25% against measured oxides. That one was 1.6 to 1.8 times too high for five of nine films with much La or Zr, and only 0.4 to 0.6 of the four highest measured constants, those of Nb₂O₅, SrTa₂O₆, LaLuO₃ and a bismuth borate.", "electronic_dielectric_constant": 2.21, "static_dielectric_constant": 4.72, "mean_born_charges_e": {"Al": 2.64, "B": 2.23, "O": -1.6, "Si": 3.16}}, "run_times": ["r²SCAN+rVV10 relaxation, perturbation theory with a field and Allen–Feldman sums in our DFT code (102 atoms): 463 s on 16 vCPUs (AMD EPYC)."]}